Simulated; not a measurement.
{"formula": "C16H15NO3", "space_group": "P-1", "property": "relaxed structure and formation energy", "method": {"name": "r²SCAN+rVV10", "program": "dft", "known_error": "On molecular and organic crystals with hydrogen in our tests, none with a Hubbard U, it put 14 formation energies 0.1 eV per atom below their measured enthalpies, and made volumes 5% too small, on average. Its competing phases and elements may have used any of our builds. Put on one zero, their energies agreed within 0.13 meV per atom in nine of ten, but about one magnetic run in fifty ended in another state."}, "notes": ["A learned potential took the relaxation's first steps, and DFT finished it. No distortion of lower symmetry was looked for, except any that an order of spins or orbitals brings, so the crystal may be unstable against one.", "The hull is built from a list of measured and predicted phases of these elements, in the same method. Most of those were relaxed by a learned potential and then loosely by DFT, which in a few left the potential's cell as it was.", "The formation energy leaves out zero-point energy, which matters with so much hydrogen.", "The cohesive energy is relative to free atoms, and not to free molecules.", "An organic compound can lie far above the hull and still keep, since its bonds change only over high barriers.", "The groups are judged by their atoms' distances, and leave out bonds to metals.", "A label such as C1 counts that element's sites, in the structure's order.", "The formation energy is relative to graphite, H₂ molecules, O₂ molecules and N₂ molecules.", "Our list of phases has no other structure of this formula, so none was compared.", "In a crystal of molecules, the gap in r²SCAN+rVV10 was typically 35 to 45% narrower than by G₀W₀ in our tests."], "values": {"formation_energy_eV_per_atom": -0.118, "energy_above_hull_meV_per_atom": 255, "cohesive_energy_eV_per_atom": 5.02, "band_gap_eV": 3.52, "gap_is_direct": false, "least_direct_gap_eV": 3.53, "density_g_per_cm3": 1.54, "volume_Å3_per_atom": 8.29, "magnetic_order": "none", "covalent_groups_of_non_metals_per_formula_unit": {"C16H15NO3": 1}, "dimensions_of_bonding": 0, "is_polar": false, "nearest_neighbours_Å": {"C–H": 1.08, "C–C": 1.34, "C–O": 1.37, "C–N": 1.47}, "neighbours": {"C1": "4 C at 1.49 to 1.57 Å", "C2 and C6": "3 C at 1.40 to 1.51 Å", "C3": "1 H at 1.08 Å and 2 C at 1.34 and 1.50 Å (C–C–C 113°)", "C4 and C8": "1 H at 1.09 Å, 1 O at 1.43 to 1.45 Å and 2 C at 1.50 to 1.57 Å", "C5, C7 and C14": "1 H at 1.08 to 1.09 Å and 2 C at 1.34 to 1.49 Å (C–C–C 114 to 117°)", "C9": "1 H at 1.09 Å, 1 N at 1.47 Å and 2 C at 1.54 and 1.56 Å", "C10 and C11": "2 H at 1.09 to 1.10 Å (106 to 108° apart), 1 N at 1.47 to 1.48 Å and 1 C at 1.51 to 1.55 Å (N–C–C 107 to 114°)", "C12 and C16": "1 O at 1.37 Å and 2 C at 1.37 to 1.39 Å", "C13": "2 H at 1.09 Å (108° apart) and 2 C at 1.54 Å (C–C–C 109°)", "C15": "2 H at 1.09 Å (112° apart) and 2 O at 1.44 Å (O–C–O 106°)", "H1, H2, H3, H4, H5, H6, H7, H8, H9, H10, H11, H12, H13, H14 and H15": "1 C at 1.08 to 1.10 Å", "O1, O2 and O3": "2 C at 1.37 to 1.45 Å (104 to 111° apart)", "N": "3 C (2 at 1.47 and 1 at 1.48 Å)"}, "lowest_mixture_of_other_formulas": [{"formula": "C", "share_of_atoms": 0.414}, {"formula": "CH4", "space_group": "I-43m", "share_of_atoms": 0.214, "formation_energy_eV_per_atom": -0.258, "structure_is_from": "the Materials Project"}, {"formula": "NH3·H2O", "space_group": "Pbca", "share_of_atoms": 0.2, "formation_energy_eV_per_atom": -0.675}, {"formula": "H2O", "space_group": "R-3", "share_of_atoms": 0.171, "formation_energy_eV_per_atom": -1.067, "structure_is_from": "the Materials Project"}], "energy_above_that_mixture_meV_per_atom": 255}, "structure": {"cell": {"a": 6.906, "b": 9.136, "c": 10.013, "alpha": 89.28, "beta": 77.48, "gamma": 70.61}, "sites": [["C", "2i", 0.0064, 0.2892, 0.162], ["C", "2i", 0.0197, 0.7166, 0.0841], ["C", "2i", 0.0432, 0.3447, 0.3846], ["C", "2i", 0.0661, 0.8509, 0.7849], ["C", "2i", 0.0692, 0.2482, 0.775], ["C", "2i", 0.1076, 0.2572, 0.0111], ["C", "2i", 0.1323, 0.3281, 0.2508], ["C", "2i", 0.1632, 0.6832, 0.5841], ["C", "2i", 0.2206, 0.5885, 0.8132], ["C", "2i", 0.2564, 0.6531, 0.0341], ["C", "2i", 0.2599, 0.8266, 0.8472], ["C", "2i", 0.2849, 0.186, 0.7349], ["C", "2i", 0.317, 0.5679, 0.6578], ["C", "2i", 0.3279, 0.1915, 0.9678], ["C", "2i", 0.3876, 0.9479, 0.3724], ["C", "2i", 0.411, 0.1583, 0.8297], ["H", "2i", 0.0301, 0.7328, 0.2984], ["H", "2i", 0.0564, 0.0367, 0.1838], ["H", "2i", 0.1137, 0.37, 0.4642], ["H", "2i", 0.231, 0.6811, 0.4748], ["H", "2i", 0.2217, 0.4787, 0.8572], ["H", "2i", 0.2228, 0.9078, 0.9357], ["H", "2i", 0.2838, 0.3415, 0.2083], ["H", "2i", 0.263, 0.9279, 0.4492], ["H", "2i", 0.318, 0.5309, 0.0573], ["H", "2i", 0.328, 0.7154, 0.0898], ["H", "2i", 0.3489, 0.4495, 0.618], ["H", "2i", 0.3841, 0.8474, 0.7693], ["H", "2i", 0.3765, 0.07, 0.3741], ["H", "2i", 0.4279, 0.1667, 0.0406], ["H", "2i", 0.4665, 0.5904, 0.6378], ["O", "2i", 0.1235, 0.8399, 0.6388], ["O", "2i", 0.3812, 0.9001, 0.2377], ["O", "2i", 0.41, 0.1458, 0.6054], ["N", "2i", 0.3289, 0.6637, 0.8867]], "relaxed_in": "r²SCAN+rVV10", "before_relaxation": {"source": "a measured one from the Crystallography Open Database", "space_group": "P-1", "cell": {"a": 7.035, "b": 9.401, "c": 10.092, "alpha": 88.66, "beta": 77.7, "gamma": 69.84}, "sites": [["C", "2i", 0.0074, 0.2878, 0.1613], ["C", "2i", 0.0209, 0.7208, 0.0825], ["C", "2i", 0.0466, 0.3465, 0.3797], ["C", "2i", 0.0637, 0.8463, 0.7814], ["C", "2i", 0.0657, 0.2451, 0.7778], ["C", "2i", 0.1058, 0.2539, 0.0113], ["C", "2i", 0.1333, 0.3272, 0.2478], ["C", "2i", 0.1576, 0.678, 0.5869], ["C", "2i", 0.2155, 0.591, 0.8162], ["C", "2i", 0.255, 0.659, 0.033], ["C", "2i", 0.2546, 0.824, 0.8424], ["C", "2i", 0.2772, 0.1856, 0.7381], ["C", "2i", 0.3092, 0.566, 0.6621], ["C", "2i", 0.3234, 0.1902, 0.968], ["C", "2i", 0.3978, 0.9393, 0.3706], ["C", "2i", 0.4027, 0.1589, 0.8314], ["H", "2i", 0.026, 0.7374, 0.2873], ["H", "2i", 0.043, 0.0533, 0.1925], ["H", "2i", 0.112, 0.3689, 0.4528], ["H", "2i", 0.219, 0.6738, 0.488], ["H", "2i", 0.22, 0.4952, 0.8594], ["H", "2i", 0.22, 0.9006, 0.9224], ["H", "2i", 0.269, 0.3408, 0.2047], ["H", "2i", 0.291, 0.9162, 0.4371], ["H", "2i", 0.313, 0.5487, 0.0573], ["H", "2i", 0.316, 0.7183, 0.0804], ["H", "2i", 0.333, 0.461, 0.6282], ["H", "2i", 0.366, 0.8395, 0.7713], ["H", "2i", 0.38, 0.05, 0.3743], ["H", "2i", 0.418, 0.1678, 0.0329], ["H", "2i", 0.446, 0.5868, 0.6427], ["O", "2i", 0.1205, 0.8318, 0.6357], ["O", "2i", 0.3914, 0.8981, 0.236], ["O", "2i", 0.3997, 0.1469, 0.6085], ["N", "2i", 0.3258, 0.6647, 0.8856]]}}, "measured": ["Measured at 200 K: a = 7.035 Å, b = 9.401 Å, c = 10.092 Å, α = 88.66°, β = 77.70° and γ = 69.84° (Lan et al., The Journal of organic chemistry, 2019; COD 4033907). The relaxed volume is 5.0% smaller. In the measured cell, the relaxed fractional coordinates put every atom but H within 0.10 Å of its measured place, and every H within 0.21 Å. A measured place of H is often rough, above all where it was found with X-rays, which hardly see H and put it too near the atom that it is bonded to."], "notes_on_the_results": {"notes": ["Its volume ends 5% smaller than in the measured structure from which it began. The calculation leaves out thermal and zero-point expansion.", "The strongest bonds, judged by their lengths, form separate C₁₆H₁₅O₃N groups, and the shortest contact between those is H–O at 2.20 Å. Between atoms other than H it is C–O at 3.03 Å.", "No moments survive from a start with parallel spins.", "The band gap is indirect, from the zone-boundary point k = (0.5, 0.5, 0.5) to a point near k = (0.41, 0.21, 0.16). At their nearest, the two edges' k-points lie 0.29 Å⁻¹ apart. The least direct gap lies at a point near k = (0.46, 0.4, 0.19). Here k is in the reciprocal axes of the conventional cell."]}, "run_times": {"relaxation_and_ground_state": ["The learned potential PET-MAD, first guess at the structure, which DFT may not use (70 atoms): 40 s on 4 vCPUs (AMD EPYC).", "r²SCAN+rVV10 single point (70 atoms, 18 k-points, spin-polarised): 12 s on 16 vCPUs (AMD EPYC).", "r²SCAN+rVV10 relaxation, 2 runs (70 atoms): 42 s (18 k-points, 12 steps) and 42 s (84 k-points, 2 steps) on 16 vCPUs (Intel Xeon).", "r²SCAN+rVV10 single point with band energies, 3 runs (70 atoms, 18 k-points): from 20 s (bands at 30 k-points) to 1.8 min (bands at 96 k-points) on 16 vCPUs (Intel Xeon), summing to 2.6 min.", "Together these used 69 vCPU-minutes."]}}